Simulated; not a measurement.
{"formula": "C8H4CuN4NiS4", "space_group": "P4_2/mmc", "property": "relaxed structure and formation energy", "method": {"name": "r²SCAN+rVV10", "program": "dft", "known_error": "On molecular and organic crystals with hydrogen in our tests, none with a Hubbard U, it put 14 formation energies 0.1 eV per atom below their measured enthalpies, and made volumes 5% too small, on average. Its competing phases and elements may have used one too. Put on one zero, their energies agreed within 0.13 meV per atom in nine of ten, but about one magnetic run in fifty ended in another state."}, "notes": ["The hull is built from a list of measured and predicted phases of these elements, in the same method. Most of those were relaxed by a learned potential and then loosely by DFT, which in a few left the potential's cell as it was.", "In our tests the cohesive energies of 22 transition metals missed by 0.4 eV per atom on average, and a compound carries its elements' errors in proportion.", "The states at the Fermi level are averaged over about 0.1 eV.", "An organic compound can lie far above the hull and still keep, since its bonds change only over high barriers.", "The groups are judged by their atoms' distances, and leave out bonds to metals.", "A label such as C1 counts that element's sites, in the structure's order.", "Our list of phases has no other structure of this formula, so none was compared.", "Without a U, r²SCAN+rVV10 can turn an insulating salt or complex with moments into a metal.", "r²SCAN+rVV10 can give a metal moments that are too large, or that the real one lacks, and can choose the wrong order."], "caution": "Some of these results are doubtful; see the notes after them.", "structure": {"cell": {"a": 6.797, "c": 16.152}, "sites": [["Cu", "2e", 0, 0, 0.25], ["Ni", "2c", 0, 0.5, 0], ["C", "8o", 0, 0.399, 0.3285], ["C", "8o", 0, 0.395, 0.1853], ["N", "8o", 0, 0.2961, 0.2569], ["H", "8o", 0, 0.3154, 0.3853], ["S", "8o", 0, 0.273, 0.0927]], "relaxed_in": "r²SCAN+rVV10", "before_relaxation": {"source": "a measured one from the Crystallography Open Database", "space_group": "P4_2/mmc", "cell": {"a": 6.813, "c": 16.166}, "sites": [["Cu", "2e", 0, 0, 0.25], ["Ni", "2c", 0, 0.5, 0], ["C", "8o", 0, 0.404, 0.3253], ["C", "8o", 0, 0.405, 0.192], ["N", "8o", 0, 0.2877, 0.2585], ["H", "8o", 0, 0.3322, 0.3854], ["S", "8o", 0, 0.2738, 0.0925]]}}, "values": {"formation_energy_eV_per_atom": 0.059, "energy_above_hull_meV_per_atom": 255, "cohesive_energy_eV_per_atom": 5.01, "band_gap_eV": 0.0, "states_at_fermi_level_per_eV_per_atom": 0.1, "unenhanced_sommerfeld_coefficient_mJ_per_K2_per_mol_of_atoms": 0.23, "density_g_per_cm3": 1.81, "volume_Å3_per_atom": 16.96, "magnetic_order": "ferromagnetic", "kind_of_order_is_decided_in_this_method": false, "net_moment_μB_per_formula_unit": 0.98, "covalent_groups_of_non_metals_per_formula_unit": {"C4H2N2S2": 2}, "dimensions_of_bonding": 3, "is_polar": false, "nearest_neighbours_Å": {"C–H": 1.08, "C–N": 1.34, "C–S": 1.71, "Cu–N": 2.02, "Ni–S": 2.15}, "neighbours": {"Cu": "4 N at 2.02 Å [CuN₄ square]", "Ni": "4 S at 2.15 Å [NiS₄ square]", "C1": "1 H at 1.08 Å, 1 N at 1.35 Å and 1 C at 1.37 Å (N–C–C 121°)", "C2": "1 N at 1.34 Å, 1 C at 1.43 Å (N–C–C 120°) and 1 S at 1.71 Å", "N": "2 C at 1.34 and 1.35 Å (119° apart) and 1 Cu at 2.02 Å", "H": "1 C at 1.08 Å", "S": "1 C at 1.71 Å and 1 Ni at 2.15 Å (C–S–Ni 105°)"}, "lowest_mixture_of_other_formulas": [{"formula": "C3H6N6", "space_group": "P2_1/c", "share_of_atoms": 0.455, "formation_energy_eV_per_atom": -0.23}, {"formula": "C", "share_of_atoms": 0.273}, {"formula": "CuS2", "space_group": "Pnnm", "share_of_atoms": 0.136, "formation_energy_eV_per_atom": -0.214, "structure_is_from": "the Materials Project"}, {"formula": "NiS2", "space_group": "Pa-3", "share_of_atoms": 0.136, "formation_energy_eV_per_atom": -0.46, "structure_is_from": "the Materials Project"}], "energy_above_that_mixture_meV_per_atom": 255}, "measured": ["Measured at 298 K: a = 6.813 Å and c = 16.166 Å (Aubrey et al., Journal of the American Chemical Society, 2019; COD 4129036). The relaxed volume is 0.6% smaller. In the measured cell, the relaxed fractional coordinates put every atom within 0.13 Å of its measured place. One C atom's nearest C in the measured crystal lies at 1.29 Å, and in the relaxed one those two lie 1.43 Å apart. Either the calculation or the measurement may be at fault, since published coordinates are often much less sure than the cell.", "Measured: volume 17.05 Å³/atom (298 K, diffraction)."], "notes_on_the_results": {"notes": ["DFT reaches this structure both by itself and after a learned potential has taken the relaxation's first steps. No distortion of lower symmetry was looked for, except any that an order of spins or orbitals brings, so the crystal may be unstable against one.", "The formation energy is relative to fcc Cu, ferromagnetic fcc Ni, graphite, N₂ molecules, H₂ molecules and orthorhombic S₈.", "The magnetic order is undecided, since the lowest states are too close to rank with confidence.", "Its Fermi level lies about 0.3 eV below a gap of about 0.7 eV, with 2 holes between them for every 44 atoms."]}, "run_times": {"relaxation_and_ground_state": ["The learned potential PET-OMat, first guess at the structure, which DFT may not use (44 atoms): 10 s on 4 vCPUs (Intel Xeon).", "r²SCAN+rVV10 single point, 17 runs: from 15 s (44 atoms, 16 k-points, spin-polarised, light settings) to 2.3 min (88 atoms, 32 k-points, spin-polarised, light settings) on 16 vCPUs (AMD EPYC), summing to 13 min.", "r²SCAN+rVV10 relaxation, 3 runs (44 atoms, spin-polarised): from 36 s (18 k-points, 6 steps) to 87 s (60 k-points, 8 steps) on 16 vCPUs (AMD EPYC), summing to 3.1 min.", "r²SCAN+rVV10 single point with band energies, 3 runs (44 atoms, 150 k-points, spin-polarised): from 56 s (bands at 19 k-points) to 2.1 min (bands at 17 k-points) on 16 vCPUs (AMD EPYC), summing to 4.3 min.", "Together these used 5.4 vCPU-hours."]}}